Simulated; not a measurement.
{"formula": "Li3PdNp2S6", "space_group": "C2/m", "property": "refractive index and optical absorption", "method": {"name": "r²SCAN by independent particles, moved to HSE06's gap, without excitons, local fields, phonons or spin–orbit coupling", "program": "dft", "known_error": "We have no test on magnets, and in our tests on 54 other crystals with direct gaps over 1.2 eV, it missed the refractive index measured below the gap by 3% on average."}, "notes": ["Spin–orbit coupling, which is left out, splits a partly filled f shell, and may change the gap and this spectrum markedly.", "The onsets share the error of HSE06's gap. We have no test on such magnets, and in our tests on four magnetic dioxides of actinides HSE06 missed the measured gap by 0.3 eV on average.", "The remaining notes are on the crystal's structure and ground state.", "A partly filled 5f shell has several states in r²SCAN, and a calculation can end in one that is up to 0.1 eV per atom above the lowest, with another gap and another ranking of the magnetic orders.", "The ground state's moments on neptunium are the spins alone, without the orbital moments that spin–orbit coupling brings. The real moments on neptunium, and their order, may be quite different, or they may vanish.", "r²SCAN puts the filled 5f levels of neptunium too high and the empty ones too low, so the real gap may be much wider than r²SCAN's.", "r²SCAN can choose the wrong magnetic order, or give one to a crystal that really has none."], "caution": "Some of these results are doubtful; see the notes after them.", "values": {"refractive_index_at_long_wavelengths": 2.88, "electronic_permittivity": 8.27, "refractive_index_at_589_nm": 2.49, "refractive_index_at_589_nm_by_polarisation": {"at 40° from a": 2.32, "at 46° from b": 2.62, "at 46° from c": 2.65}, "birefringence_at_long_wavelengths": 0.524, "birefringence_at_589_nm": 0.327, "abbe_number": null, "onset_of_direct_absorption_at_1_per_μm_eV": 1.45, "onset_above_band_gap_eV": 0.07, "onset_of_direct_absorption_at_10_per_μm_eV": 1.52, "direct_absorption_at_589_nm_per_μm": 24, "efficiency_of_an_ideal_solar_cell_0.5_μm_thick_by_direct_absorption_percent": 30.8}, "structure": {"cell": {"a": 6.761, "b": 11.266, "c": 6.696, "beta": 111.74}, "sites": [["Li", "2a", 0, 0, 0], ["Li", "4g", 0, 0.3441, 0], ["Pd", "2d", 0, 0.5, 0.5], ["Np", "4h", 0, 0.1667, 0.5], ["S", "4i", 0.2325, 0, 0.773], ["S", "8j", 0.2518, 0.1624, 0.2606]], "relaxed_in": "r²SCAN", "starting_structure": "a calculated one from the Alexandria database"}, "ground_state": {"method": "r²SCAN", "program": "dft", "energy_above_hull_meV_per_atom": 90, "magnetic_order": "antiferromagnetic"}, "notes_on_the_results": {"notes": ["Every transition is moved up by 0.94 eV, which makes the least direct gap 1.45 eV, as in HSE06. The band gap in HSE06 is 1.38 eV, and without phonons nothing is absorbed between the two.", "The transition across r²SCAN's least direct gap is weak: its Kane energy 2|p|²/m is 0.05 eV, as a mean over polarisations. No transition at that point up to 3.0 eV higher has a mean Kane energy of 1 eV. But absorption is strong just above that gap, so the transition across the least direct gap doesn't describe the edge.", "The polarisations' onsets lie close together: their spread, from where one reaches 1 per μm to where all do, is 0.03 eV.", "Up to 8 eV, the mean ε₂, smoothed by 0.1 eV, has peaks of 6.6 at 1.8 eV, 5.5 at 4.3 eV and 5.6 at 6.1 eV.", "Light of 589 nm lies above the direct gap, so the index there is the real part of a complex one, which we haven't tested and which can change fast with the wavelength. The mean index rises by 0.0415 from 656 to 486 nm, for an Abbe number of 35.6, which doesn't count, since the crystal absorbs at or near those wavelengths.", "Sunlight (AM1.5G) offers 33.7 mA/cm² above the band gap of 1.38 eV, of which a film 500 nm thick on a mirror, with no reflection at its front, absorbs 31.0 by direct transitions. With only the radiative loss of a perfect absorber with that gap, a film's efficiency would be 30.8%. That is as uncertain as the absorption near the edge.", "The shift exceeds the gap that it corrects, so the strength of the absorption near the edge is uncertain. Where that absorption is strong, the index is uncertain too, even at long wavelengths. In a magnet one shift for all transitions is crude, and those within an ion's own shell, which colour many such crystals, are missing. Its magnetic order, with its orbitals, has less symmetry than the given structure, and so adds to any difference between polarisations. Domains, or warmth, would average that part out. With Np, spin–orbit coupling could lower the edge by anything from almost nothing to about 1.2 eV, and no value from this spectrum is corrected for that. If p, d or f levels of Np form a band edge, spin–orbit coupling mixes them, which can brighten a weak or forbidden transition, though not one that parity forbids. r²SCAN misplaces the f levels of Np, so the transitions from or to them are unreliable.", "HSE06 can hold up moments and open a false gap in a compound of a 4d or 5d metal that is really a metal, as many ruthenates and molybdates are.", "The remaining notes are on the crystal's structure and ground state.", "A further run with spin–orbit coupling ended with markedly other moments than the ground state's, which may or may not be the coupling's doing."]}, "run_times": {"this_property": ["HSE06 single point with band energies, 2 runs (24 atoms, 18 k-points, bands at 8 k-points, spin-polarised): 13 to 18 min each on 16 vCPUs.", "PBEsol+U single point, 2 runs (24 atoms, 8 k-points, spin-polarised): 28 s to 5.3 min each on 4 vCPUs (Intel Xeon).", "PBEsol+U search for the lowest filling of the orbitals (24 atoms, 8 k-points, spin-polarised, light settings): 10 min on 4 vCPUs (Intel Xeon).", "r²SCAN single point with independent-particle optics, 2 runs (24 atoms, 96 k-points, spin-polarised): 4.2 min (1 k-point for the optics, 92 empty bands) and 25 min (150 empty bands, k·p interpolation between the k-points) on 32 vCPUs.", "Together these used 25 vCPU-hours."]}}